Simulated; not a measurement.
{"material": "amorphous Hf₄₃Si₂₆Al₂₅Zr₆ oxide", "family": "amorphous high-κ oxides", "design": {"base": "Hf", "second": "Zr", "second_percent": 6, "third": "Al", "third_percent": 25, "fourth": "Si", "fourth_percent": 26, "nitrogen": 0}, "nominal_atomic_percent": {"Al": 8.7, "Hf": 14.96, "O": 65.22, "Si": 9.04, "Zr": 2.09}, "method": "One cell of this glass, which learned potentials quenched from the melt and DFT then relaxed. One cell's values scatter about the glass's. Springs kept the hot anions from pairing. So fast a quench leaves more disorder than a real glass has, and the composition may really crystallise or unmix. VASP then calculated the cells in r²SCAN+rVV10 at one k-point, without spin. A cell counts as relaxed if no force is over 0.15 eV/Å. A learned potential proposes how the ions follow a strain or a field, and directions in which it slides are pinned. That can leave one cell's modulus a fifth too high. The moduli are Voigt's averages, an upper bound. Neighbours are counted within 1.32 times the cation's usual distance to its three nearest anions, and their means are over the cations. The mean bond length averages each kind of bond's median. The formation energy is from the elements' crystals and molecules, whose runs had their own cutoff and k-meshes, with no correction. The electrons' responses are plain r²SCAN's. The spectrum is of independent electrons on a finer mesh, with the empty bands raised by HSE06's shift. Tauc's line is fitted where α is 30,000 to 200,000 per cm, and no gap is given where it ends well below the cells' lowest transitions. The index is at 633 nm, from ε∞ in a finite field, with that spectrum's dispersion.", "check_against_measurements": {"summary": "Against measurements on dense films and bulk glasses of oxides and oxynitrides, this method's mean error, and its root-mean-square error in a change, were: density 1% low and 5% (45 cases); Young's modulus 18% low and 21% (29 cases); index 1% high and 3% (34 cases); dielectric constant κ 3% low and 37% (76 cases); Tauc gap 13% low and 23% (31 cases, and 1 with no value). Over amorphous materials of all sorts, they were 1% high and 2% for 50 bond lengths, and 1% high and 13% for 53 coordination numbers. No formation energy or thermal conductivity was compared.", "properties": {"density": {"bar": "met", "least_change_taken_as_resolved": "12%"}, "Young's modulus": {"bar": "missed, with an error in a change of 21% (23% among films), against a bar of 11% and 64% for predicting no change", "least_change_taken_as_resolved": "26%"}, "refractive index": {"bar": "missed, with an error in a change of 4.1% among films, against a bar of 3.5% and 19% for predicting no change", "least_change_taken_as_resolved": "7%"}, "dielectric constant κ": {"bar": "missed, with an error in a change of 37% (45% among films), against a bar of 15% and 90% for predicting no change", "least_change_taken_as_resolved": "57%"}, "Tauc gap": {"bar": "missed, with an error in a change of 23%, against a bar of 9% and 39% for predicting no change", "least_change_taken_as_resolved": "26%"}, "mean bond length": {"bar": "missed, with an error in a change of 2.7% among films, against a bar of 2% and 22% for predicting no change", "least_change_taken_as_resolved": "4%"}, "mean coordination number": {"bar": "missed, with an error in a change of 13% (15% among films), against a bar of 10% and 69% for predicting no change", "least_change_taken_as_resolved": "17%"}}}, "atoms_in_the_cell": {"Al": 10, "Hf": 15, "O": 67, "Si": 9, "Zr": 2}, "density_g_per_cm3": 6.004, "youngs_modulus_gpa": 138.636, "mean_coordination": 5.306, "mean_bond_length_angstrom": 1.941, "formation_energy_ev_per_atom": -3.389, "static_dielectric_constant": 11.208, "refractive_index": 1.861, "tauc_gap_ev": 5.869, "bulk_modulus_gpa": 118.011, "shear_modulus_gpa": 53.15, "electronic_dielectric_constant": 3.387, "hse06_gap_between_levels_at_gamma_ev": 5.198, "failures": [], "structure_from_the_learned_potential": {"cubic_cell_side_angstrom": 10.734, "positions_angstrom": {"Al": [[7.376, 3.646, 3.9], [6.391, 5.604, 6.221], [7.235, 0.484, 4.044], [10.222, 3.177, 2.607], [5.313, 2.806, 9.873], [9.859, 10.695, 2.259], [3.416, 3.475, 1.227], [0.678, 2.938, 7.959], [1.934, 5.378, 9.893], [1.857, 1.464, 1.865]], "Hf": [[9.178, 2.182, 5.778], [5.741, 2.049, 6.606], [0.599, 6.199, 3.5], [5.357, 8.37, 5.275], [8.665, 1.707, 9.095], [2.482, 2.494, 4.742], [3.418, 4.001, 7.323], [6.592, 1.401, 1.212], [3.075, 8.083, 8.631], [0.522, 10.555, 7.888], [3.711, 6.909, 1.129], [3.018, 0.598, 9.996], [8.411, 9.266, 10.138], [3.934, 10.168, 2.737], [6.968, 4.562, 0.696]], "O": [[4.045, 5.927, 3.127], [1.324, 7.438, 7.77], [9.975, 6.218, 4.983], [1.747, 7.243, 2.006], [5.108, 3.218, 0.926], [10.17, 9.536, 0.934], [2.082, 6.666, 4.722], [1.274, 10.33, 6.041], [10.017, 7.957, 9.455], [3.833, 9.214, 4.399], [6.312, 6.28, 7.868], [8.197, 0.533, 2.541], [5.437, 4.056, 6.697], [8.364, 5.31, 10.228], [3.656, 5.847, 8.273], [4.156, 1.786, 5.44], [7.233, 7.404, 5.825], [8.603, 8.326, 3.455], [2.965, 4.987, 0.523], [1.773, 4.211, 8.635], [1.808, 9.637, 9.188], [7.743, 2.148, 7.41], [2.552, 10.706, 1.175], [2.424, 2.309, 0.335], [9.964, 6.823, 1.961], [10.238, 1.601, 7.445], [7.151, 3.134, 2.207], [3.173, 4.392, 5.203], [4.703, 8.602, 7.292], [6.883, 9.104, 8.908], [4.335, 2.519, 8.414], [7.133, 2.737, 10.21], [4.653, 6.437, 5.642], [2.222, 0.544, 3.648], [1.964, 2.777, 6.669], [4.263, 8.709, 1.534], [0.733, 4.313, 3.146], [2.205, 7.18, 10.269], [0.412, 1.712, 4.79], [9.653, 6.175, 7.558], [6.16, 4.907, 4.154], [6.978, 2.127, 4.861], [0.267, 5.569, 10.473], [9.498, 3.809, 1.15], [7.859, 0.42, 10.671], [5.751, 0.305, 7.545], [9.547, 10.593, 9.004], [10.015, 3.28, 9.372], [7.979, 4.703, 5.934], [9.106, 3.238, 3.966], [5.658, 0.505, 2.814], [8.793, 0.277, 5.246], [10.68, 9.958, 3.662], [5.955, 7.591, 3.485], [5.562, 4.648, 9.745], [1.541, 1.356, 8.776], [5.027, 1.092, 10.553], [6.698, 9.843, 5.008], [5.558, 5.9, 1.378], [0.084, 1.537, 2.039], [2.864, 2.758, 2.728], [7.638, 5.889, 2.457], [4.228, 9.753, 9.328], [9.92, 8.772, 6.967], [4.711, 7.215, 9.938], [10.325, 3.896, 6.538], [7.86, 8.059, 0.896]], "Si": [[0.883, 0.134, 4.584], [3.475, 5.894, 4.662], [8.399, 7.33, 2.216], [10.447, 7.53, 7.905], [5.503, 9.667, 8.308], [5.885, 6.077, 3.013], [9.491, 5.259, 6.221], [9.749, 4.526, 10.458], [5.208, 6.013, 8.947]], "Zr": [[8.535, 8.811, 5.356], [0.4, 7.775, 0.565]]}}, "structure_relaxed_by_dft": {"cubic_cell_side_angstrom": 10.72, "positions_angstrom": {"Al": [[7.369, 3.64, 3.906], [6.374, 5.593, 6.204], [7.224, 0.475, 4.041], [10.205, 3.188, 2.592], [5.307, 2.805, 9.871], [9.846, 10.683, 2.251], [3.419, 3.49, 1.24], [0.674, 2.928, 7.953], [1.956, 5.39, 9.854], [1.858, 1.475, 1.859]], "Hf": [[9.173, 2.174, 5.764], [5.747, 2.046, 6.601], [0.592, 6.212, 3.485], [5.346, 8.358, 5.265], [8.651, 1.707, 9.082], [2.477, 2.468, 4.745], [3.404, 3.987, 7.315], [6.583, 1.396, 1.221], [3.07, 8.08, 8.614], [0.515, 10.538, 7.884], [3.715, 6.902, 1.135], [3.016, 0.614, 9.976], [8.401, 9.259, 10.125], [3.924, 10.163, 2.731], [6.976, 4.552, 0.697]], "O": [[4.031, 5.906, 3.119], [1.317, 7.403, 7.78], [9.949, 6.219, 4.971], [1.747, 7.243, 2.012], [5.111, 3.21, 0.94], [10.147, 9.536, 0.917], [2.07, 6.646, 4.726], [1.282, 10.304, 6.036], [9.996, 7.946, 9.449], [3.817, 9.19, 4.382], [6.294, 6.265, 7.85], [8.187, 0.529, 2.54], [5.423, 4.046, 6.696], [8.354, 5.322, 10.196], [3.632, 5.828, 8.294], [4.16, 1.773, 5.442], [7.214, 7.382, 5.804], [8.58, 8.326, 3.452], [2.968, 4.99, 0.512], [1.761, 4.206, 8.614], [1.797, 9.629, 9.19], [7.74, 2.15, 7.393], [2.541, 10.699, 1.171], [2.436, 2.322, 0.338], [9.951, 6.833, 1.946], [10.225, 1.592, 7.436], [7.155, 3.128, 2.211], [3.17, 4.368, 5.202], [4.698, 8.586, 7.278], [6.88, 9.078, 8.887], [4.332, 2.505, 8.412], [7.131, 2.735, 10.198], [4.64, 6.42, 5.638], [2.226, 0.54, 3.641], [1.961, 2.757, 6.667], [4.262, 8.71, 1.525], [0.73, 4.33, 3.123], [2.22, 7.189, 10.265], [0.41, 1.695, 4.79], [9.621, 6.159, 7.55], [6.149, 4.897, 4.151], [6.972, 2.119, 4.853], [0.285, 5.578, 10.446], [9.48, 3.828, 1.138], [7.85, 0.425, 10.654], [5.755, 0.301, 7.541], [9.529, 10.581, 8.99], [10.0, 3.281, 9.352], [7.962, 4.682, 5.908], [9.101, 3.235, 3.957], [5.653, 0.503, 2.83], [8.786, 0.265, 5.233], [10.683, 9.931, 3.637], [5.929, 7.583, 3.475], [5.56, 4.638, 9.742], [1.533, 1.362, 8.769], [5.024, 1.085, 10.545], [6.681, 9.831, 5.015], [5.552, 5.881, 1.373], [0.081, 1.546, 2.04], [2.859, 2.763, 2.733], [7.631, 5.882, 2.455], [4.214, 9.745, 9.311], [9.916, 8.761, 6.969], [4.713, 7.212, 9.929], [10.313, 3.886, 6.524], [7.829, 8.061, 0.895]], "Si": [[0.887, 0.117, 4.577], [3.462, 5.871, 4.659], [8.383, 7.331, 2.21], [10.423, 7.508, 7.902], [5.498, 9.648, 8.3], [5.879, 6.064, 3.008], [9.473, 5.248, 6.206], [9.746, 4.541, 10.426], [5.205, 6.003, 8.943]], "Zr": [[8.526, 8.794, 5.359], [0.422, 7.781, 0.554]]}}, "run_times": ["melt and quench on the learned potential PET-MAD-S 1.6 (with VASP's single points, to correct its pressure), 6 runs (98 to 103 atoms): 3,108 to 5,863 s each on 4 vCPUs (AMD EPYC, Intel Xeon).", "r²SCAN+rVV10 relaxation in VASP, 6 runs (98 to 103 atoms): 214 to 375 s each on 16 vCPUs (AMD EPYC, Intel Xeon).", "r²SCAN response to a field in VASP, 4 runs (98 to 103 atoms): 793 to 1,730 s each on 16 vCPUs (AMD EPYC, Intel Xeon).", "r²SCAN+rVV10 force constants in VASP, 4 runs (98 to 103 atoms): 403 to 658 s each on 16 vCPUs (AMD EPYC, Intel Xeon).", "r²SCAN+rVV10 elastic constants in VASP, 6 runs (98 to 103 atoms): 822 to 1,163 s each on 16 vCPUs (AMD EPYC, Intel Xeon).", "HSE06 levels in VASP, 4 runs (98 to 103 atoms): 103 to 247 s each on 16 vCPUs (Intel Xeon).", "r²SCAN optical spectrum in VASP, 4 runs (98 to 103 atoms): 477 to 585 s each on 16 vCPUs (Intel Xeon)."]}